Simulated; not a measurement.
{"material": "LaAl₀.₅Ga₀.₅O₃/SrZr₀.₂₅Ti₀.₇₅O₃ on LaAl₀.₅Ga₀.₅O₃(001)", "family": "junctions of perovskite oxides", "design": {"substrate": "LaAl0.5Ga0.5O3", "face": "001", "first": "LaAl0.5Ga0.5O3", "second": "SrZr0.25Ti0.75O3"}, "junction": "LaAl₀.₅Ga₀.₅O₃/SrZr₀.₂₅Ti₀.₇₅O₃ on LaAl₀.₅Ga₀.₅O₃(001)", "structure": "perovskite", "substrate": "LaAl₀.₅Ga₀.₅O₃", "face": "(001)", "method": {"program": "dft", "version": "0.2.0 for most permittivities and relaxations of superlattices", "settings": "PAW at 520 eV. Each layer is relaxed in r²SCAN as a strained bulk crystal. Its band edges are those of a dielectric-dependent hybrid, which is PBE0 with its share of exact exchange set once to the inverse of the layer's electronic permittivity in r²SCAN. r²SCAN adds the shifts from a finer k-mesh and from spin–orbit coupling. The potentials at the atoms of an r²SCAN superlattice line up the two layers, whose middles are held while the interfaces relax, and the barriers are the mean of its two interfaces'."}, "check_against_measurements": {"summary": "The barrier for holes was compared with five measured junctions (Schafranek et al., 2011; Treske et al., 2015; Baniecki et al., 2017; Kim et al., 2019; Hoffmann et al., 2026), which are too few for a verdict. Two of the five are photoemission values that their authors think 0.3 and 0.4 eV too small, and two more junctions were left out since laboratories disagree. Its mean error was 0.58 eV in a value, more than the measured values' mean size of 0.34 eV, and 0.43 eV in a change between two junctions, which beats predicting no change (0.73 eV) only through one of the five. Two barriers calculated as 1.1 eV were measured as 0.16 and 0.30 eV, and one calculated as −0.54 eV as 0.15 eV. HSE06, which hadn't been chosen beforehand, did better on the same five, with 0.37 eV in a value and 0.16 eV in a change. The barrier for electrons did worse than predicting no change, with a mean error of 1.2 eV on six junctions, whose values were derived from valence offsets and gaps, or from tunnelling fits that their authors call underestimates (Kim et al., 2017 and 2019; Cho et al., 2021). Alloys and the gaps are unchecked.", "properties": {"barrier for holes": {"bar": "missed, with too few cases, an error in a change of 0.43 eV, against a bar of 0.35 and 0.73 for predicting no change, and an error in a value of 0.58 eV, against a bar of 0.17", "least_change_taken_as_resolved": "0.75 eV"}}, "failed": {"barrier for electrons": "an error in a change of 0.83 eV, against a bar of 0.13 and 0.27 for predicting no change"}}, "warnings": "An alloy is one small ordered cell, the interfaces are undoped, and the atoms don't vibrate. Whether a layer could be grown, or would relax its strain, separate or take another structure, is untested. Each bulk layer keeps a centre of inversion, so a ferroelectric is calculated unpolarised. The superlattice's free planes can polarise. In five junctions with a titanate, barring their moves in the plane changed the r²SCAN line-up by up to 0.05 eV. Relaxed in the DFT code's r²SCAN, eleven alloys' lattice constants lay from 0.1% below to 0.8% above the interpolated ones, so an alloy's strains can be out by that much. Two B cations in equal amounts are in rock-salt order, whose gap may be far from a random alloy's. The layers share an AO plane at one interface and a BO₂ plane at the other, and the barriers are the mean of the two. Those planes leave no charge even where the cations' valences differ, so any electron gas is left out.", "definitions": "The barrier for electrons is the second layer's conduction edge less the first's, and that for holes is the first's valence edge less the second's. Of the four methods, the last is the result, and the only one that the check against measurements speaks of. The substrate only sets the lattice in the plane. Strain is positive under tension, against a lattice that in an alloy is interpolated linearly between calculated ones.", "barriers_from_the_first_layer_into_the_second_eV": {"r²SCAN": {"electrons": -2.363, "holes": 0.247}, "HSE06": {"electrons": -2.222, "holes": 0.207}, "dielectric-dependent hybrid": {"electrons": -2.348, "holes": 0.026}, "that hybrid with spin–orbit coupling": {"electrons": -2.353, "holes": 0.028}}, "calculated_alignment": "between straddling and staggered, as one barrier is under 0.1 eV", "layers": [{"material": "LaAl₀.₅Ga₀.₅O₃", "is_an_ordered_model_of_an_alloy": true, "strains_along_the_cell_vectors_in_the_plane_percent": [0.0, 0.0], "principal_strains_in_the_plane_percent": [0.0, 0.0], "strain_along_the_growth_percent": -0.05, "mean_bonds_A": {"Al–O": 1.905, "Ga–O": 1.974}, "mean_B_O_B_angles_degrees": {"in the plane": 164.3, "across the plane": 165.0}, "electronic_permittivity_r2scan": 4.48, "share_of_exact_exchange": 0.223, "orbitals_of_the_edges_r2scan": {"valence": {"O 2p": 0.936, "La 5p": 0.008, "La 5d": 0.048, "La 4f": 0.006}, "conduction": {"O 2s": 0.049, "O 2p": 0.043, "La 5d": 0.733, "La 4f": 0.175}}, "gap_eV": {"r²SCAN": 4.69, "HSE06": 5.7, "dielectric-dependent hybrid": 6.204, "that hybrid with spin–orbit coupling": 6.206}, "structure_before_relaxing_A": {"symbols": ["O", "O", "O", "O", "O", "O", "O", "O", "O", "O", "O", "O", "Al", "Ga", "Ga", "Al", "La", "La", "La", "La"], "cell": [[5.436, 0.0, 0.0], [0.0, 5.436, 0.0], [0.0, 0.0, 7.687]], "positions": [[1.2231, 1.4949, -0.192192], [3.9411, 1.2231, 0.192192], [1.4949, 4.2129, -0.192192], [4.2129, 3.9411, 0.192192], [0.271776, 0.0, 1.92175], [2.446224, 2.718, 1.92175], [1.4949, 1.2231, 4.035692], [4.2129, 1.4949, 3.651308], [1.2231, 3.9411, 4.035692], [3.9411, 4.2129, 3.651308], [-0.271776, 0.0, 5.76525], [2.989776, 2.718, 5.76525], [0.0, 0.0, 0.0], [2.718, 2.718, 0.0], [0.0, 0.0, 3.8435], [2.718, 2.718, 3.8435], [2.718, 0.0, 1.92175], [0.0, 2.718, 1.92175], [2.718, 0.0, 5.76525], [0.0, 2.718, 5.76525]]}, "structure_after_relaxing_A": {"symbols": ["O", "O", "O", "O", "O", "O", "O", "O", "O", "O", "O", "O", "Al", "Ga", "Ga", "Al", "La", "La", "La", "La"], "cell": [[5.436, 0.0, 0.0], [0.0, 5.436, 0.0], [-2.8e-05, -0.063692, 7.683504]], "positions": [[1.195308, 1.410976, 7.501142], [3.963988, 1.195227, 0.17393], [1.471984, 4.177081, 7.509574], [4.240664, 3.961332, 0.182362], [0.252501, -0.002888, 1.886385], [2.465485, 2.689042, 1.955368], [1.52265, 1.211486, 4.024114], [4.189998, 1.490927, 3.667822], [1.245974, 3.881381, 4.015683], [3.913322, 4.160822, 3.65939], [5.183471, -0.060804, 5.79712], [2.970487, 2.683266, 5.728137], [-0.0, -0.0, 0.0], [2.718, 2.718, 0.0], [-1.4e-05, -0.031846, 3.841752], [2.717986, 2.686154, 3.841752], [2.717599, -0.013992, 1.920354], [0.000387, 2.700146, 1.921398], [2.718373, -0.0497, 5.76315], [-0.000415, 2.672162, 5.762106]]}}, {"material": "SrZr₀.₂₅Ti₀.₇₅O₃", "is_an_ordered_model_of_an_alloy": true, "strains_along_the_cell_vectors_in_the_plane_percent": [-2.86, -2.86], "principal_strains_in_the_plane_percent": [-2.86, -2.86], "strain_along_the_growth_percent": 2.66, "mean_bonds_A": {"Zr–O": 2.06, "Ti–O": 1.952}, "mean_B_O_B_angles_degrees": {"in the plane": 161.1, "across the plane": 180.0}, "electronic_permittivity_r2scan": 5.22, "share_of_exact_exchange": 0.191, "orbitals_of_the_edges_r2scan": {"valence": {"O 2p": 0.992}, "conduction": {"Ti 3d": 0.999}}, "gap_eV": {"r²SCAN": 2.574, "HSE06": 3.685, "dielectric-dependent hybrid": 3.882, "that hybrid with spin–orbit coupling": 3.881}, "structure_before_relaxing_A": {"symbols": ["O", "O", "O", "O", "O", "O", "O", "O", "O", "O", "O", "O", "Zr", "Ti", "Ti", "Ti", "Sr", "Sr", "Sr", "Sr"], "cell": [[5.436, 0.0, 0.0], [0.0, 5.436, 0.0], [0.0, 0.0, 8.05295]], "positions": [[1.2231, 1.4949, -0.201322], [3.9411, 1.2231, 0.201322], [1.4949, 4.2129, -0.201322], [4.2129, 3.9411, 0.201322], [0.271802, 0.0, 2.013237], [2.446198, 2.718, 2.013237], [1.2231, 1.4949, 4.227797], [3.9411, 1.2231, 3.825153], [1.4949, 4.2129, 4.227797], [4.2129, 3.9411, 3.825153], [-0.271802, 0.0, 6.039712], [2.989802, 2.718, 6.039712], [0.0, 0.0, 0.0], [2.718, 2.718, 0.0], [0.0, 0.0, 4.026475], [2.718, 2.718, 4.026475], [2.718, 0.0, 2.013237], [0.0, 2.718, 2.013237], [2.718, 0.0, 6.039712], [0.0, 2.718, 6.039712]]}, "structure_after_relaxing_A": {"symbols": ["O", "O", "O", "O", "O", "O", "O", "O", "O", "O", "O", "O", "Zr", "Ti", "Ti", "Ti", "Sr", "Sr", "Sr", "Sr"], "cell": [[5.436, 0.0, 0.0], [0.0, 5.436, 0.0], [1.1e-05, -0.000172, 8.124407]], "positions": [[1.084396, 1.729257, 8.124271], [3.706569, 1.084385, 8.7e-05], [1.729442, 4.351443, 8.12432], [4.351615, 3.706571, 0.000136], [0.000137, -2.5e-05, 2.097006], [2.717853, 2.717932, 2.055616], [1.491622, 1.226471, 4.06234], [4.209447, 1.491528, 4.062084], [1.226564, 3.9443, 4.062323], [3.944389, 4.209356, 4.062068], [5.435874, -0.000147, 6.027401], [2.718158, 2.717895, 6.068791], [0.0, -0.0, 0.0], [2.718, 2.718, 0.0], [6e-06, -8.6e-05, 4.062204], [2.718006, 2.717914, 4.062204], [2.718024, -3.1e-05, 2.106543], [1.1e-05, 2.717961, 2.106536], [2.717988, -0.000141, 6.017864], [-0.0, 2.717867, 6.017872]]}}], "superlattice": {"thicknesses_A": {"LaAl₀.₅Ga₀.₅O₃": 21.1, "SrZr₀.₂₅Ti₀.₇₅O₃": 26.4}, "atoms_held": [1, 3, 6, 8, 11, 14, 17, 20, 23, 26, 29, 31, 34, 36, 39, 42, 45, 48, 51, 53, 56, 59, 63, 66, 70, 73, 76, 79, 82, 85, 89, 92, 95, 98, 102, 105, 108, 111, 115, 118], "structure_before_relaxing_A": {"symbols": ["O", "O", "O", "O", "O", "O", "O", "O", "O", "O", "O", "O", "O", "O", "O", "O", "O", "O", "O", "O", "O", "O", "O", "O", "O", "O", "O", "O", "O", "O", "O", "O", "O", "Al", "Al", "Al", "Ga", "Ga", "Ga", "Ga", "Ga", "Al", "Al", "Al", "La", "La", "La", "La", "La", "La", "La", "La", "La", "La", "La", "O", "O", "O", "O", "O", "O", "O", "O", "O", "O", "O", "O", "O", "O", "O", "O", "O", "O", "O", "O", "O", "O", "O", "O", "O", "O", "O", "O", "O", "O", "O", "O", "O", "O", "O", "O", "O", "O", "O", "Zr", "Zr", "Zr", "Ti", "Ti", "Ti", "Ti", "Ti", "Ti", "Ti", "Ti", "Ti", "Ti", "Sr", "Sr", "Sr", "Sr", "Sr", "Sr", "Sr", "Sr", "Sr", "Sr", "Sr", "Sr", "Sr"], "cell": [[5.436, 0.0, 0.0], [0.0, 5.436, 0.0], [-4.1e-05, -0.175712, 47.533959]], "positions": [[1.195295, 1.298956, 47.351597], [1.195308, 1.410976, 7.501142], [1.19528, 1.347284, 15.184646], [3.96396, 1.131535, 7.857434], [3.963932, 1.067843, 15.540938], [1.471971, 4.065061, 47.360029], [1.471984, 4.177081, 7.509574], [1.471956, 4.113389, 15.193078], [4.240636, 3.89764, 7.865866], [4.240608, 3.833948, 15.54937], [0.252501, -0.002888, 1.886385], [0.252473, 5.36942, 9.569889], [0.252445, 5.305728, 17.253393], [2.465485, 2.689042, 1.955368], [2.465457, 2.62535, 9.638872], [2.465429, 2.561658, 17.322376], [1.52265, 1.211486, 4.024114], [1.522622, 1.147794, 11.707618], [1.522594, 1.084102, 19.391122], [4.189998, 1.490927, 3.667822], [4.18997, 1.427235, 11.351326], [4.189942, 1.363543, 19.03483], [1.245974, 3.881381, 4.015683], [1.245946, 3.817689, 11.699187], [1.245918, 3.753997, 19.382691], [3.913322, 4.160822, 3.65939], [3.913294, 4.09713, 11.342894], [3.913266, 4.033438, 19.026398], [5.183471, 5.375196, 5.79712], [5.183443, 5.311504, 13.480624], [2.970487, 2.683266, 5.728137], [2.970459, 2.619574, 13.411641], [2.970431, 2.555882, 21.095145], [-0.0, -0.0, -0.0], [5.435972, 5.372308, 7.683504], [5.435944, 5.308616, 15.367008], [2.717972, 2.654308, 7.683504], [2.717944, 2.590616, 15.367008], [5.435986, 5.404154, 3.841752], [5.435958, 5.340462, 11.525256], [5.43593, 5.27677, 19.20876], [2.717986, 2.686154, 3.841752], [2.717958, 2.622462, 11.525256], [2.71793, 2.55877, 19.20876], [2.717599, 5.422008, 1.920354], [2.717571, 5.358316, 9.603858], [2.717543, 5.294624, 17.287362], [0.000387, 2.700146, 1.921398], [0.000359, 2.636454, 9.604902], [0.000331, 2.572762, 17.288406], [2.718373, 5.3863, 5.76315], [2.718345, 5.322608, 13.446654], [5.435585, 2.672162, 5.762106], [5.435557, 2.60847, 13.44561], [5.435529, 2.544778, 21.129114], [1.084311, 1.554233, 23.160602], [1.084322, 1.554061, 31.285009], [1.084333, 1.553889, 39.409416], [3.706495, 0.909189, 23.160825], [3.706506, 0.909017, 31.285232], [3.706517, 0.908845, 39.409639], [3.706569, 1.084385, 8.7e-05], [1.729357, 4.176419, 23.160651], [1.729368, 4.176247, 31.285058], [1.729379, 4.176075, 39.409465], [4.351541, 3.531375, 23.160874], [4.351552, 3.531203, 31.285281], [4.351563, 3.531031, 39.409688], [4.351615, 3.706571, 0.000136], [6.3e-05, 5.260779, 25.257744], [7.4e-05, 5.260607, 33.382151], [8.5e-05, 5.260435, 41.506558], [2.717779, 2.542736, 25.216354], [2.71779, 2.542564, 33.340761], [2.717801, 2.542392, 41.465168], [1.491548, 1.051275, 27.223078], [1.491559, 1.051103, 35.347485], [1.49157, 1.050931, 43.471892], [4.209373, 1.316332, 27.222822], [4.209384, 1.31616, 35.347229], [4.209395, 1.315988, 43.471636], [1.22649, 3.769104, 27.223061], [1.226501, 3.768932, 35.347468], [1.226512, 3.76876, 43.471875], [3.944315, 4.03416, 27.222806], [3.944326, 4.033988, 35.347213], [3.944337, 4.033816, 43.47162], [5.435789, 5.260829, 21.063732], [5.4358, 5.260657, 29.188139], [5.435811, 5.260485, 37.312546], [5.435822, 5.260313, 45.436953], [2.718084, 2.542699, 29.229529], [2.718095, 2.542527, 37.353936], [2.718106, 2.542355, 45.478343], [5.435926, 5.260804, 23.160738], [5.435937, 5.260632, 31.285145], [5.435948, 5.26046, 39.409552], [2.717926, 2.542804, 23.160738], [2.717937, 2.542632, 31.285145], [2.717948, 2.54246, 39.409552], [2.718, 2.718, -0.0], [5.435932, 5.260718, 27.222942], [5.435943, 5.260546, 35.347349], [5.435954, 5.260374, 43.471756], [2.717932, 2.542718, 27.222942], [2.717943, 2.542546, 35.347349], [2.717954, 2.542374, 43.471756], [2.71795, 5.260773, 25.267281], [2.717961, 5.260601, 33.391688], [2.717972, 5.260429, 41.516095], [5.435937, 2.542765, 25.267274], [5.435948, 2.542593, 33.391681], [5.435959, 2.542421, 41.516088], [2.717903, 5.260835, 21.054195], [2.717914, 5.260663, 29.178602], [2.717925, 5.260491, 37.303009], [2.717936, 5.260319, 45.427416], [5.435926, 2.542671, 29.17861], [5.435937, 2.542499, 37.303017], [5.435948, 2.542327, 45.427424]]}, "structure_after_relaxing_A": {"symbols": ["O", "O", "O", "O", "O", "O", "O", "O", "O", "O", "O", "O", "O", "O", "O", "O", "O", "O", "O", "O", "O", "O", "O", "O", "O", "O", "O", "O", "O", "O", "O", "O", "O", "Al", "Al", "Al", "Ga", "Ga", "Ga", "Ga", "Ga", "Al", "Al", "Al", "La", "La", "La", "La", "La", "La", "La", "La", "La", "La", "La", "O", "O", "O", "O", "O", "O", "O", "O", "O", "O", "O", "O", "O", "O", "O", "O", "O", "O", "O", "O", "O", "O", "O", "O", "O", "O", "O", "O", "O", "O", "O", "O", "O", "O", "O", "O", "O", "O", "O", "Zr", "Zr", "Zr", "Ti", "Ti", "Ti", "Ti", "Ti", "Ti", "Ti", "Ti", "Ti", "Ti", "Sr", "Sr", "Sr", "Sr", "Sr", "Sr", "Sr", "Sr", "Sr", "Sr", "Sr", "Sr", "Sr"], "cell": [[5.436, 0.0, 0.0], [0.0, 5.436, 0.0], [-4.1e-05, -0.175712, 47.533959]], "positions": [[1.244363, 1.258099, 47.426169], [1.195308, 1.410976, 7.501142], [1.175404, 1.361886, 15.194751], [3.96396, 1.131535, 7.857434], [3.936551, 1.039215, 15.528952], [1.451088, 4.007777, 47.430005], [1.471984, 4.177081, 7.509574], [1.486683, 4.129804, 15.205557], [4.240636, 3.89764, 7.865866], [4.262236, 3.809823, 15.526006], [0.185395, -0.026201, 1.849745], [0.252473, 5.36942, 9.569889], [0.214022, 5.31101, 17.238229], [2.540468, 2.677985, 1.909453], [2.465457, 2.62535, 9.638872], [2.503667, 2.579488, 17.301367], [1.562867, 1.17186, 3.95935], [1.522622, 1.147794, 11.707618], [1.461045, 1.154738, 19.300999], [4.236783, 1.53819, 3.664083], [4.18997, 1.427235, 11.351326], [4.151544, 1.348417, 19.083482], [1.206706, 3.838179, 3.953257], [1.245946, 3.817689, 11.699187], [1.258105, 3.77411, 19.311388], [3.863901, 4.205756, 3.65747], [3.913294, 4.09713, 11.342894], [3.956465, 3.982414, 19.05471], [5.199152, 5.375092, 5.780492], [5.183443, 5.311504, 13.480624], [2.950735, 2.682157, 5.712922], [2.970459, 2.619574, 13.411641], [2.859183, 2.56493, 21.17358], [0.007987, -0.009527, -0.075103], [5.435972, 5.372308, 7.683504], [5.427797, 5.304053, 15.358784], [2.717972, 2.654308, 7.683504], [2.722789, 2.587969, 15.360254], [5.427917, 5.404028, 3.808891], [5.435958, 5.340462, 11.525256], [5.441056, 5.281492, 19.177432], [2.7259, 2.686876, 3.815512], [2.717958, 2.622462, 11.525256], [2.698755, 2.563569, 19.190447], [2.711121, 5.436363, 1.863479], [2.717571, 5.358316, 9.603858], [2.711451, 5.279389, 17.296311], [0.004762, 2.714635, 1.864477], [0.000359, 2.636454, 9.604902], [0.007176, 2.557895, 17.274923], [2.717664, 5.381648, 5.746772], [2.718345, 5.322608, 13.446654], [5.435719, 2.667456, 5.746291], [5.435557, 2.60847, 13.44561], [5.417415, 2.550336, 20.9951], [1.066246, 1.578667, 23.042509], [1.084322, 1.554061, 31.285009], [1.083645, 1.559711, 39.410097], [3.693792, 0.901705, 23.261071], [3.706506, 0.909017, 31.285232], [3.703627, 0.913022, 39.427427], [4.005403, 1.237525, 0.076819], [1.73536, 4.178292, 23.164083], [1.729368, 4.176247, 31.285058], [1.734849, 4.175841, 39.410561], [4.398616, 3.49832, 23.190716], [4.351552, 3.531203, 31.285281], [4.346503, 3.528554, 39.428182], [4.191556, 3.987873, 0.078883], [0.043818, 5.274811, 25.273765], [7.4e-05, 5.260607, 33.382151], [0.027134, 5.256145, 41.53581], [2.677874, 2.54591, 25.240807], [2.71779, 2.542564, 33.340761], [2.687778, 2.538442, 41.507555], [1.488446, 1.054438, 27.254062], [1.491559, 1.051103, 35.347485], [1.495989, 1.043329, 43.559229], [4.20487, 1.306544, 27.221322], [4.209384, 1.31616, 35.347229], [4.216098, 1.323873, 43.487002], [1.232529, 3.774639, 27.250786], [1.226501, 3.768932, 35.347468], [1.218421, 3.756393, 43.558524], [3.958458, 4.023994, 27.216841], [3.944326, 4.033988, 35.347213], [3.928247, 4.040883, 43.486386], [5.312504, 5.263402, 21.134404], [5.425353, 5.261123, 29.195083], [5.435811, 5.260485, 37.312546], [5.358416, 5.248116, 45.524342], [2.728444, 2.544891, 29.240518], [2.718095, 2.542527, 37.353936], [2.800776, 2.532052, 45.513514], [5.43293, 5.267016, 23.189618], [5.435937, 5.260632, 31.285145], [5.43666, 5.25986, 39.457095], [2.73913, 2.549484, 23.134646], [2.717937, 2.542632, 31.285145], [2.713414, 2.542524, 39.367903], [2.69598, 2.709556, -0.125455], [5.440085, 5.257172, 27.243791], [5.435943, 5.260546, 35.347349], [5.428501, 5.256518, 43.601775], [2.716457, 2.537406, 27.221533], [2.717943, 2.542546, 35.347349], [2.722062, 2.539518, 43.433964], [2.718419, 5.250426, 25.309945], [2.717961, 5.260601, 33.391688], [2.714888, 5.262802, 41.555889], [5.445405, 2.535983, 25.28869], [5.435948, 2.542593, 33.391681], [5.436802, 2.544454, 41.556207], [2.711462, 5.273604, 21.043964], [2.721009, 5.256155, 29.188798], [2.717925, 5.260491, 37.303009], [2.713077, 5.256475, 45.513542], [5.434785, 2.539798, 29.186778], [5.435937, 2.542499, 37.303017], [5.435639, 2.53784, 45.514549]]}}, "run_times": ["r²SCAN relaxation of a strained layer in the DFT code, 4 runs (20 atoms): 62 to 100 s each on 16 vCPUs (AMD EPYC, Intel Xeon).", "r²SCAN bands and permittivity of a strained layer in the DFT code, 2 runs (20 atoms): 184 to 186 s each on 16 vCPUs (Intel Xeon).", "r²SCAN, HSE06, dielectric-dependent hybrid and spin–orbit levels of a strained layer in the DFT code, 2 runs (20 atoms): 169 to 187 s each on 16 vCPUs (AMD EPYC, Intel Xeon).", "r²SCAN relaxation of the superlattice (120 atoms): 237 s on 16 vCPUs (AMD EPYC)."]}